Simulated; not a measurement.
{"material": "R3c LiTaO₃(11-20) on Fm-3m NiSi₂(110)", "what": "A dielectric film's permittivity, and the inverse capacitance of its ideal interface, calculated in r²SCAN+rVV10", "check_against_measurements": "The interface capacitance from this method failed its check against measurements, so it is only an ideal, abrupt interface's and shouldn't be taken for a real device's. On six measured capacitors it did worse than guessing, being about 60 m²/F too low for two of amorphous Al₂O₃, for which sapphire stood in, and from 7 too low to 9 too high for the others. The permittivities were far better than guessing, but also missed the bars that were set beforehand: the static one through a few crystals with soft modes, and the electronic one narrowly.", "cell": {"method": "Both lattices are from r²SCAN+rVV10 in VASP, and the electrode is strained to fit the film. This is the pair's smallest fit, whose faces needn't be those that would grow. The learned potential PET-MAD, with D3's dispersion, relaxed 32 placings and chose the endings and how the two lie. r²SCAN+rVV10 in our DFT code then relaxed the stack to 0.01 eV/Å, within any symmetry that it nearly had, and with the electrode's last 3 Å held where that potential left it. The DFT runs have no spin. It wasn't searched for unstable modes, and nothing tests whether the two would react.", "film": {"bulk_lattice_lengths_A": [5.113, 5.113, 13.757], "atoms": 90, "thickness_between_outer_atoms_A": 22.4, "plane_at_the_interface_before_relaxing": "3 O"}, "electrode": {"bulk_lattice_lengths_A": [5.375, 5.375, 5.375], "atoms": 30, "thickness_between_outer_atoms_A": 7.6, "plane_at_the_interface_before_relaxing": "2 Ni and 4 Si", "strain_in_the_plane": "+4.5% and −4.9%"}, "shortest_distance_across": "1.69 Å, from the electrode's Si to the film's O"}, "definitions": "The permittivity is along the film's normal. For a film of thickness t, 1/C per area is t/(ε ε₀) plus this one interface's inverse capacitance, and a capacitor's other interface adds its own. t counts from where the film would begin if all its atoms had the density of its middle, and each Å by which that plane is moved into the film adds 11.29/ε m²/F. A negative value only means that the film acts thinner than t. The added oxide thickness is the same quantity in Å of SiO₂. The electrode's imperfect screening is included. A small part of that, the Fermi level's rise within its bands, was worked out from its levels outside the program. Here t counts from 1.24 Å above the electrode's highest atom. Our DFT code's own output counts t from the input's dielectric_boundary, midway between the two sides, and lacks that small part, so it prints another value.", "with_relaxed_ions": {"method": "r²SCAN+rVV10, on 5×4 k-points with 0.15 eV of Gaussian smearing. A charged sheet over the film draws in 3×10¹² holes per cm², and the values come from a straight line through the potential's change in the film. The ions relax in its field, at 0 K, with the film free along its normal and in shear but clamped in its plane. Constant forces cancel those that the first relaxation left. Electrons were tried first, with frozen ions, and gave no value.", "program": "Our DFT code (PAW, 500 eV)", "known_error": "The permittivity was a median of 4% from measurements at room temperature, on 39 crystals, but four of the five measured above 30 came out 18 to 110% too high. The inverse capacitance failed its check, and in trials on about 40 stacks a thicker film, a tighter relaxation or an electrode's finer k-mesh moved it by up to 0.8 m²/F, but for one that then fell into another structure.", "warnings": ["Some of these results are doubtful; see the notes after them."], "errors_from_the_lines_bend_and_any_leak_alone": {"permittivity": 1.0, "inverse_capacitance_m2_per_F": 0.06}, "static_permittivity": 52.3, "inverse_interface_capacitance_m2_per_F": 0.5, "added_oxide_thickness_A": 0.2, "notes_on_the_results": {"warnings": ["The gate stack's results may be far off because 0.2% of the carriers leaked into the film. Try fewer carriers or a smaller smearing width. If the film atoms closest to the channel are conducting, move dielectric_boundary past them.", "The gate stack's results may be inaccurate because the permittivity varies by 2.2% near the middle of the film. Use a thicker film of one material.", "So high a permittivity rests on a soft mode, and is very sensitive to the lattice and the temperature."]}}, "with_frozen_ions": {"method": "r²SCAN+rVV10, on 5×4 k-points with 0.15 eV of Gaussian smearing. A charged sheet over the film draws in 3×10¹² holes per cm², and the values come from a straight line through the potential's change in the film. The ions are frozen. Electrons were tried first, with frozen ions, and gave no value.", "program": "Our DFT code (PAW, 500 eV)", "known_error": "The permittivity was 5% too high on average, against 36 measured crystals. This inverse capacitance wasn't compared with measurements. A k-mesh twice as fine moved it by up to 0.3 m²/F on ten electrodes. VASP repeated it within 0.5 on five of the six stacks that had a value in both codes.", "warnings": ["Some of these results are doubtful; see the notes after them."], "errors_from_the_lines_bend_and_any_leak_alone": {"permittivity": 0.02, "inverse_capacitance_m2_per_F": 0.2}, "electronic_permittivity": 4.7, "inverse_interface_capacitance_m2_per_F": -2.1, "added_oxide_thickness_A": -0.7, "notes_on_the_results": {"warnings": ["The gate stack's results may be far off because 0.2% of the carriers leaked into the film. Try fewer carriers or a smaller smearing width. If the film atoms closest to the channel are conducting, move dielectric_boundary past them."]}}, "bulk_crystal": {"method": "The dielectric response of the film's bulk crystal in r²SCAN+rVV10, along the film's normal, at 0 K and in a fixed cell", "program": "our DFT code", "known_error": "Against measurements, the electronic value was 5% too high on average (41 crystals). The static one was a median of 5% off (43), but up to 60% too high where a mode is soft, and over three times too high in rutile.", "pressure_at_this_lattice_GPa": 0.3, "static_permittivity": 37.6, "electronic_permittivity": 4.67}, "structure": {"about": "As relaxed above. The first 90 atoms are the film's.", "cell_in_the_plane_A": [[5.454, 0.0], [0.66, 7.446]], "symbols": "O O O Li Li Ta Ta O O O O O O Li Li Ta Ta O O O O O O Li Li Ta Ta O O O O O O Li Li Ta Ta O O O O O O Li Li Ta Ta O O O O O O Li Li Ta Ta O O O O O O Li Li Ta Ta O O O O O O Li Li Ta Ta O O O O O O Li Li Ta Ta O O O Ni Si Si Ni Si Si Ni Si Si Ni Si Si Ni Si Si Ni Si Si Ni Si Si Ni Si Si Ni Si Si Ni Si Si", "positions_A": "4.52 4.66 37.57; 0.60 1.50 37.44; 3.20 7.06 37.31; 5.63 7.36 36.89; 5.66 3.36 36.92; 2.17 1.39 36.53; 3.11 5.23 36.65; 2.38 3.34 36.53; 1.13 5.70 35.80; 4.03 1.05 35.60; 1.40 0.95 34.89; 3.83 5.54 34.96; 5.30 3.36 34.72; 3.25 3.77 33.91; 3.47 7.30 33.99; 5.75 5.28 34.17; 5.13 1.56 34.06; 5.56 7.06 33.45; 3.45 1.96 33.10; 1.74 4.69 33.11; 4.42 4.71 32.51; 0.70 1.89 32.39; 2.87 7.09 32.15; -0.02 -0.07 31.53; 0.36 3.68 31.52; 2.46 1.57 31.47; 2.93 5.29 31.50; 2.51 3.38 30.85; 1.07 5.64 30.60; 4.03 0.97 30.49; 1.33 0.96 29.91; 3.80 5.64 29.85; 5.24 3.37 29.59; 3.11 3.69 28.93; 2.77 -0.05 28.93; 5.63 5.29 28.95; 5.24 1.57 28.94; 5.57 7.08 28.29; 3.44 1.92 28.02; 1.67 4.69 27.95; 4.39 4.69 27.38; 0.71 1.91 27.29; 2.85 7.09 27.03; 0.02 -0.05 26.38; 0.36 3.68 26.38; 2.53 1.57 26.38; 2.88 5.29 26.38; 2.51 3.36 25.73; 1.05 5.63 25.47; 4.05 0.97 25.38; 1.33 0.96 24.81; 3.78 5.64 24.73; 5.24 3.36 24.48; 3.10 3.69 23.82; 2.76 -0.06 23.82; 5.60 5.28 23.82; 5.26 1.57 23.83; 5.57 7.09 23.18; 3.44 1.92 22.91; 1.66 4.68 22.82; 4.38 4.69 22.27; 0.72 1.92 22.17; 2.84 7.09 21.91; 0.02 -0.10 21.28; 0.36 3.72 21.24; 2.53 1.58 21.28; 2.87 5.29 21.25; 2.52 3.36 20.61; 1.05 5.63 20.34; 4.07 0.96 20.30; 1.35 0.95 19.68; 3.79 5.61 19.62; 5.27 3.36 19.31; 3.12 3.80 18.68; 3.40 7.27 18.70; 5.64 5.28 18.64; 5.26 1.53 18.77; 5.51 7.11 18.05; 3.39 1.95 17.89; 1.72 4.81 17.70; 4.41 4.73 17.10; 0.63 1.85 17.03; 2.92 7.10 16.69; 5.94 7.38 16.06; 0.35 3.80 16.03; 2.46 1.55 16.34; 2.94 5.25 15.93; 2.37 3.37 15.67; 1.03 5.67 15.23; 4.02 1.22 15.17; 2.86 7.20 6.11; 3.83 1.57 6.00; 0.90 1.65 6.00; 5.09 1.61 8.05; 1.50 7.13 7.91; 4.22 7.25 7.90; 2.86 7.19 9.83; 3.72 1.56 9.85; 1.02 1.68 9.85; 5.10 1.63 11.74; 1.46 7.15 11.69; 4.28 7.25 11.67; 2.88 7.19 13.38; 3.69 1.50 13.53; 1.08 1.65 13.57; 2.53 3.47 6.11; 4.16 5.30 6.00; 1.23 5.37 6.00; 5.42 5.33 8.05; 1.17 3.41 7.91; 3.89 3.53 7.90; 2.53 3.47 9.86; 4.06 5.26 9.86; 1.33 5.38 9.87; 5.42 5.31 11.80; 1.18 3.40 11.76; 3.89 3.54 11.76; 2.52 3.49 13.58; 4.04 5.28 13.64; 1.38 5.49 13.58"}, "run_times": ["structure search with the learned potential PET-MAD and D3 (120 atoms): 367 s on 16 vCPUs (AMD EPYC).", "r²SCAN+rVV10 relaxation of the stack in our DFT code (120 atoms): 1,372 s on 16 vCPUs (AMD EPYC).", "r²SCAN+rVV10 gating of the stack with frozen ions in our DFT code, 2 runs (120 atoms): 585 to 650 s each on 16 vCPUs (AMD EPYC).", "r²SCAN+rVV10 gating of the stack with relaxed ions in our DFT code (120 atoms): 3,144 s on 32 vCPUs (AMD EPYC).", "r²SCAN+rVV10 dielectric response of the bulk crystal in our DFT code (10 atoms): 53 s on 16 vCPUs (AMD EPYC)."]}